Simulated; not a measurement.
{"formula": "Bi2SiO5", "space_group": "Pnma", "property": "orbital make-up of the electronic states", "method": {"name": "r²SCAN, with Löwdin's projections of the states", "program": "our DFT code", "known_error": "In our tests on 61 crystals, our DFT code and VASP agreed within 0.05 eV on a centre and 1 point on a share nine times in ten, but another choice of orbitals often changes a share by 10 to 60% of itself, and typically moves a centre by 0.1 eV, or by 0.3 for an early metal's d and 0.7 for a metal's p."}, "notes": ["Our DFT code projects the states on free atoms' orbitals, made orthogonal by Löwdin's method, and our own script averages over energy, so counts and shares are approximate.", "A shell's centre is the mean energy of the middle 80% of its filled states, over all its element's atoms, and its marks are the means around their 10% and 90% points. Its count includes its share of the bonds, so a formally empty shell has one too.", "What a shell has below the lowest energy that is counted, as in the 2s bands of N, O and F, is left out, so its count can be short.", "Energies are from the valence-band top, and states are counted down to −12 eV, or −17 for Bi 6s. A shell may have gaps between its marks, so its centre is a mean and needn't be a level. Weight in a distant band can pull a mark far out, and the centre too.", "The shares of the highest filled and the lowest empty state are means over any states that are degenerate with them. Those within 0.3 eV can differ, since a flatter band nearby can outweigh that state.", "The rest of the states lies in shells that aren't named, such as most elements' outer s, or in no orbital, as between the atoms.", "These states are calculated without spin–orbit coupling, which would split Bi 6p.", "The remaining notes are on the crystal's structure and ground state.", "With spin–orbit coupling a gap in r²SCAN is usually too narrow, so it needn't be nearer the real one than the gap without."], "structure": {"cell": {"a": 10.914, "b": 3.851, "c": 10.953}, "sites": [["Bi", "4c", 0.0578, 0.25, 0.2118], ["Bi", "4c", 0.1482, 0.25, 0.5381], ["Si", "4c", 0.2168, 0.25, 0.8484], ["O", "4c", 0.0049, 0.25, 0.3971], ["O", "4c", 0.0757, 0.25, 0.8016], ["O", "4c", 0.2492, 0.25, -0.003], ["O", "4c", 0.2647, 0.25, 0.359], ["O", "4c", 0.3243, 0.25, 0.7414]], "relaxed_in": "r²SCAN", "starting_structure": "a calculated one from the Materials Project"}, "values": {"filled_shells": {"Bi 6s": {"electrons_per_atom": 1.8, "centre_eV": -8.36, "lower_mark_eV": -10.4, "upper_mark_eV": -1.1}, "Bi 6p": {"electrons_per_atom": 1.3, "centre_eV": -4.05, "lower_mark_eV": -5.8, "upper_mark_eV": -1.5}, "Si 3p": {"electrons_per_atom": 0.9, "centre_eV": -5.0, "lower_mark_eV": -6.8, "upper_mark_eV": -2.7}, "O 2p": {"electrons_per_atom": 5.1, "centre_eV": -3.17, "lower_mark_eV": -6.5, "upper_mark_eV": -1.0}}, "shares_within_0.3_eV_of_the_valence_band_top_percent": {"O 2p": 86, "Bi 6s": 8, "Bi 6p": 4, "the rest": 2}, "shares_within_0.3_eV_of_the_conduction_band_bottom_percent": {"Bi 6p": 70, "O 2p": 13, "Bi 6s": 3, "Si 3p": 1, "the rest": 13}, "shares_of_the_highest_filled_state_percent": {"O 2p": 85, "Bi 6s": 9, "Bi 6p": 4, "the rest": 1}, "shares_of_the_lowest_empty_state_percent": {"Bi 6p": 67, "O 2p": 15, "Bi 6s": 2, "Si 3p": 2, "the rest": 13}}, "ground_state": {"method": "r²SCAN", "program": "our DFT code", "energy_above_hull_meV_per_atom": 115, "magnetic_order": "none"}, "notes_on_the_results": {"notes": ["The remaining notes are on the crystal's structure and ground state.", "Another structure of this formula, one from the Materials Project in space group Cmc2_1, lies 104 meV per atom below the crystal.", "Without spin–orbit coupling, a wide gap in r²SCAN of an oxide of Bi is typically within about 10% of the measured edge of absorption."]}, "run_times": {"this_property": ["Our DFT code, r²SCAN single point with density of states (32 atoms, 63 k-points, 375-point k-mesh for the density of states): 42 s on 16 vCPUs (AMD EPYC)."]}}